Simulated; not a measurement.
{"formula": "LaB3O6", "space_group": "C2/c", "property": "point defect", "of": {"defect": "interstitial B"}, "method": {"name": "r²SCAN supercell at one k-point, searched from several starting structures in PBEsol, corrected for its size, and set against HSE06's band edges", "program": "VASP 6.6.1, with our DFT code for the band edges and the permittivity, and pydefect 0.10.1 for the correction", "known_error": "This sort of defect wasn't checked systematically, but donors' levels deeper than 0.1 eV were 0.4 eV from measured ones on average, and anion vacancies' 0.6 eV; formation energies were 0.5 eV off for Schottky and Frenkel pairs, nearly all in halides, and a like calculation of neutral oxygen vacancies was 0.8 eV off."}, "notes": ["The remaining notes are on the crystal's structure and ground state.", "The gap in r²SCAN is typically 20 to 30% too narrow, by our tests."], "caution": "Some of these results are doubtful; see the notes after them.", "values": {"host_band_gap_eV": 7.39, "stable_charges": [3, 1, -1, -2, -3], "further_charges_may_be_stable": true, "transition_levels": [{"charges": "+3/+1", "above_valence_band_eV": 3.2, "below_conduction_band_eV": 4.19}, {"charges": "+1/-1", "above_valence_band_eV": 4.25, "below_conduction_band_eV": 3.15}, {"charges": "-1/-2", "above_valence_band_eV": 5.87, "below_conduction_band_eV": 1.52}, {"charges": "-2/-3", "above_valence_band_eV": 6.27, "below_conduction_band_eV": 1.13}], "formation_energy_with_fermi_level_at_valence_band_top_eV": {"+3": -6.6, "+2": -2.45, "+1": -0.2, "0": 4.8, "-1": 8.29, "-2": 14.16, "-3": 20.43}, "formation_energy_with_fermi_level_in_mid_gap_eV": 3.49, "growth_for_these_energies": {"favours_the_defect": "most", "chemical_potentials_from_elements_at_0_K_eV": {"B": -0.17}, "in_equilibrium_with": ["the phases into which the crystal would decompose, in its place", "solid LaBO₃ from the Materials Project", "solid La₄B₁₄O₂₇ from the Materials Project", "solid B₆O from the Materials Project"]}, "opposite_growth": {"chemical_potentials_from_elements_at_0_K_eV": {"B": -4.92}, "in_equilibrium_with": ["the phases into which the crystal would decompose, in its place", "O₂ gas at 1000 K and 1 bar", "solid LaBO₃ from the Materials Project", "solid La₄B₁₄O₂₇ from the Materials Project"], "adds_to_formation_energy_eV": 4.75}, "unpaired_electrons": {"+3": 0, "+1": 0, "-1": 0, "-2": 1, "-3": 0}, "capture_of_a_carrier": {"charge_before": -2, "captures": "hole", "zero_phonon_line_eV": 5.87, "relaxation_energy_eV": 1.23, "mean_phonon_energy_meV": 79, "huang_rhys_factor": 15.6, "classical_barrier_to_nonradiative_capture_eV": 4.39, "emission_peak_if_radiative_eV": 4.64, "emission_width_at_300_K_eV": 0.77}}, "structure": {"cell": {"a": 9.943, "b": 8.177, "c": 6.515, "beta": 127.09}, "sites": [["La", "4e", 0, 0.1994, 0.25], ["B", "4e", 0, 0.7784, 0.25], ["B", "8f", 0.2264, 0.4304, 0.08], ["O", "8f", 0.1029, 0.3123, 0.9893], ["O", "8f", 0.1062, 0.1142, 0.7163], ["O", "8f", 0.2012, 0.4162, 0.4957]], "relaxed_in": "r²SCAN", "starting_structure": "a measured one from the Crystallography Open Database"}, "ground_state": {"method": "r²SCAN", "program": "our DFT code", "energy_above_hull_meV_per_atom": 7, "magnetic_order": "none"}, "notes_on_the_results": {"notes": ["Charges from +3 to −3 were calculated, in a supercell of 80 atoms whose images lie 9.9 Å apart. There, at one mean-value k-point, away from Γ, VASP relaxed about 43 defect structures with PBEsol, and then, with r²SCAN, the best at each charge that the defect held. A relaxation stops, often at its first step in the second functional, once it is predicted to gain under 4 meV more in the first or 8 meV in the second, and that gain is counted. One that runs out of steps may have up to 50 meV left. The size correction (after Kumagai and Oba) uses a static permittivity of 8.1 to 9.5 by axis.", "Aligned by the mean electrostatic potential, HSE06's valence-band top lies 0.85 eV below r²SCAN's, and its conduction-band bottom 1.03 eV above r²SCAN's, whose gap is 5.52 eV with the supercell's settings. Unless it is said below, a deep level stays put while those edges move, so its depth changes by that edge's shift.", "The level (+3/+1) takes more than one electron at once (negative U), and there the charge +2 lies 0.95 eV higher. The level (+1/−1) takes more than one electron at once (negative U), and there the charge 0 lies 0.75 eV higher.", "At a charge of +3, it has 4 O at 1.43 to 1.56 Å, and 3 O atoms have moved 0.8 to 1.0 Å towards it. At a charge of +1, it has 3 O at 1.44 to 1.67 Å and 1 B at 1.70 Å. At a charge of −1, it has 1 O at 1.45 Å and 2 B at 1.60 to 1.69 Å, and one O atom has moved 0.8 Å away from it. At a charge of −2, with one unpaired electron and 46% of the atoms' spin on one B, it has 2 B at 1.60 to 1.68 Å and 1 O at 1.62 Å, and one O atom has moved 0.8 Å away from it. At a charge of −3, it has 2 B at 1.68 to 1.74 Å, and one O atom has moved 1.1 Å away from it.", "These energies put the crystal 7 meV per atom above its competing phases of other formulas, which is within the functional's error, so it is taken as level with them, which narrows the chemical potentials' range or fixes them. From its element at 0 K, whatever else that would form, it costs 0.17 eV less.", "At a charge of −2 the defect can capture a hole from the valence-band top, which frees 5.87 eV. The atoms then move, by 3.7 amu^½ Å in mass-weighted distance, and give 1.23 eV to phonons, so the emission peaks at 4.64 eV. Of that relaxation, 0.38 eV is the correction for the cell's size, mostly for the ions' polarisation beyond it. The motion and its forces are only those within the cell. By the forces that set off that motion, the phonons' mean energy is 79 meV, and so the Huang–Rhys factor is 16. That makes the band 0.73 eV wide at half its height in the cold, and 0.77 eV at 300 K. The two states' parabolas cross 4.4 eV up, which is the classical barrier to capture without light. Any error in HSE06's gap passes into these energies. Stiff modes rule the phonons' mean energy, so the Huang–Rhys factor is a lower bound. The hole is taken from its band's edge, though by this method it first traps itself in this crystal, by 0.64 eV, which would lower the zero-phonon line by as much. In our tests in GaN, this method's emission peaks were 0.15 to 0.9 eV too low.", "Much of the conduction-band bottom lies on La, whose 4f levels r²SCAN misplaces, so the defect's levels are less sure than usual.", "Where this defect's charge is −3, an atom has left its site, or a carrier lies some way off, so the defect has no clear centre. The size correction's point charge is then put at whichever of several places, among the defect's parts, makes the correction largest. One point charge describes so extended a defect only roughly, so that energy and its levels are less sure.", "O₂ is taken as no richer than at 1000 K and 1 bar, and all else is at 0 K. With the Fermi level less than 2.20 eV above the valence-band top, or less than 0.58 eV below the conduction-band bottom, its energy is below zero, so it would form until it had pushed the Fermi level back.", "The size correction reaches 2.2 eV, so the energy at a charge of +3 and −3 is less sure. Each charge's spin was chosen at a k-point that splits degenerate levels, and in PBEsol unless another came close there, so a higher one may be the true one. Only its likeliest places were calculated, so a lower one may have been missed. Only the nearest neighbours are listed, so longer bonds may be left out. HSE06 often makes so wide a gap too narrow, by a few tenths of an eV or, in the widest, by over 2 eV, so levels may lie further from one edge or both than is given, and one just inside the true gap may be missed. The edges' error also passes into the formation energies of charged states, and of those with a shallow or localised carrier.", "The search started with this B in the crystal's open spaces, in a bond, and sharing a site with an atom of each element, though the outermost charges may have begun only in the open spaces. Where that left a charge with several likely forms, r²SCAN relaxed each, and chose among them. A lower form that none of the starts leads to isn't ruled out.", "Another form of this crystal is 5 meV per atom lower, so this one may be unstable to a distortion that this supercell can't hold."]}, "run_times": {"this_property": ["Our DFT code, r²SCAN single point (20 atoms, 48 k-points): 12 s on 4 vCPUs (AMD EPYC).", "Our DFT code, HSE06 single point with band energies (20 atoms, 3×3×3 k-mesh, bands at 2 k-points): 50 s on 16 vCPUs (AMD EPYC).", "Our DFT code, r²SCAN single point with band energies (20 atoms, 100 k-points, bands at 4 k-points): 13 s on 4 vCPUs (AMD EPYC).", "Our DFT code, r²SCAN DFPT Γ-point phonons, permittivity and Born charges with their ground state (20 atoms, 48 k-points, further k-points of its own for the field's response): 25 s on 16 vCPUs (AMD EPYC).", "pydefect, finite-size charge corrections, 59 runs: 1 to 8 s each on 4 vCPUs, summing to 2.9 min.", "Its runs, timed or not, include those on the perfect crystal, and any on an element, but not those behind its hull of competing phases."]}}